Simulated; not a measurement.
{"formula": "ZrIr", "space_group": "Pm-3m", "property": "Mössbauer parameters", "of": {"nucleus": "193Ir"}, "method": {"name": "r²SCAN", "program": "dft", "known_error": "In our tests its isomer shifts missed 7 measured ones by 0.12 mm/s on average, of a range of 2.5, but none was in an alloy."}, "notes": ["The parameters are for atoms at rest. They are calculated with harder PAW data than usual. Velocities are for the γ ray of 73 keV.", "The isomer shift is against Ir metal, from the density at the nucleus by a straight line that is fitted to the measured shifts of 7 sites. So few sites make the known error itself unsure, and five of them are complex ions, which we calculated in salts of our own choice.", "The line was fitted to shifts from −2.26 to +0.26 mm/s, so one outside that range may be further off.", "The values leave out spin–orbit coupling.", "The remaining notes are on the crystal's structure and ground state.", "A real form can lie above another if it is made at high pressure or temperature. DFT can also misrank two forms, as r²SCAN puts rutile above anatase, and hcp Co above bcc."], "structure": {"cell": {"a": 3.293}, "sites": [["Zr", "1a", 0, 0, 0], ["Ir", "1b", 0.5, 0.5, 0.5]], "relaxed_in": "r²SCAN", "starting_structure": "a calculated one from the Materials Project"}, "values": {"sites": {"Ir": {"isomer_shift_mm_per_s": 1.56, "quadrupole_splitting_mm_per_s": 0}}}, "ground_state": {"method": "r²SCAN", "program": "dft", "energy_above_hull_meV_per_atom": 129, "magnetic_order": "none"}, "notes_on_the_results": {"notes": ["By Löwdin's projections, Ir's d orbitals hold 8.05 electrons. These counts move charge from anions to cations, so they compare only between sites with like neighbours, and to about 0.03 electron.", "The remaining notes are on the crystal's structure and ground state.", "The crystal lies 129 meV per atom above another structure of this formula, one from the Materials Project in space group Cmcm."]}, "run_times": {"this_property": ["r²SCAN single point with electric field gradients, 2 runs (2 atoms, 800 eV cutoff): 12 s (11,664 k-points) and 23 s (27,648 k-points) on 4 vCPUs (AMD EPYC).", "r²SCAN single point (2 atoms, 5,488 k-points): 4 s on 4 vCPUs (AMD EPYC).", "Together these used 2.6 vCPU-minutes."]}}